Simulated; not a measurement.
{"formula": "MoS2", "space_group": "P6_3/mmc", "property": "point defect", "of": {"defect": "Bi on Mo's site"}, "method": {"name": "r²SCAN+rVV10 supercell at one k-point, searched from several starting structures in PBEsol, corrected for its size, and set against HSE06's band edges, with the energies of the states that are stable or nearly so from a larger supercell of 114 atoms", "program": "VASP 6.6.1, with our DFT code for the band edges and the permittivity, and pydefect 0.10.1 for the correction", "known_error": "This sort of defect wasn't checked systematically, but donors' levels deeper than 0.1 eV were 0.4 eV from measured ones on average, and anion vacancies' 0.6 eV; formation energies were 0.5 eV off for Schottky and Frenkel pairs, nearly all in halides, and a like calculation of neutral oxygen vacancies was 0.8 eV off; those tests had no larger supercell."}, "notes": ["Charges from +1 to −3 were calculated, in a supercell of 54 atoms whose images lie 9.5 Å apart. There, at one mean-value k-point, away from Γ, VASP relaxed 21 defect structures with PBEsol, and then, with r²SCAN+rVV10, the best at each charge that the defect held. A relaxation stops, often at its first step in the second functional, once it is predicted to gain under 4 meV more in the first or 8 meV in the second, and that gain is counted. One that runs out of steps may have up to 50 meV left. The size correction (after Kumagai and Oba) uses a static permittivity of 5.8 to 14.8 by axis."], "caution": "Some of these results are doubtful; see the notes after them.", "structure": {"cell": {"a": 3.173, "c": 12.435}, "sites": [["Mo", "2c", "1/3", "2/3", 0.25], ["S", "4f", "1/3", "2/3", 0.6249]], "relaxed_in": "r²SCAN+rVV10", "starting_structure": "a measured one from the Crystallography Open Database"}, "values": {"host_band_gap_eV": 1.47, "stable_charges": null, "transition_levels": [{"charges": "0/-1", "above_valence_band_eV": null, "below_conduction_band_eV": null}, {"charges": "-1/-2", "above_valence_band_eV": 1.24, "below_conduction_band_eV": 0.23}], "formation_energy_with_fermi_level_at_valence_band_top_eV": {"0": null, "-1": 4.94, "-2": 6.19, "-3": 7.83}, "formation_energy_with_fermi_level_in_mid_gap_eV": 4.21, "growth_for_these_energies": {"favours_the_defect": "most", "chemical_potentials_from_elements_at_0_K_eV": {"Bi": -1.13, "Mo": -2.97}, "in_equilibrium_with": ["elemental S", "solid Bi₂S₃ from the Materials Project"]}, "unpaired_electrons": {"0": 1, "-1": null, "-2": 1}}, "ground_state": {"method": "r²SCAN+rVV10", "program": "our DFT code", "energy_above_hull_meV_per_atom": 0, "magnetic_order": "none"}, "notes_on_the_results": {"notes": ["Aligned by the mean electrostatic potential, HSE06's valence-band top lies 0.28 eV below r²SCAN+rVV10's, and its conduction-band bottom 0.18 eV above r²SCAN+rVV10's, whose gap is 1.02 eV with the supercell's settings. Unless it is said below, a deep level stays put while those edges move, so its depth changes by that edge's shift.", "With r²SCAN+rVV10, VASP also relaxed the states that are stable or nearly so in a larger supercell, of 114 atoms whose images lie 13.8 Å apart, and corrected them likewise. That changed their energies by −0.41 eV at 0, −0.59 eV at −1, −0.52 eV at −2 and −0.30 eV at −3. The results include those changes, while the structures, the relaxation that follows a capture and the energy of any state that wasn't run there are the first cell's. Counting from the valence-band top, the first cell alone gave (0/−1) at 0.53 eV; (−1/−2) at 1.17 eV; (−2/−3) at 1.44 eV. Not all of that is settled. A still larger cell might move (0/−1) and the formation energy by up to as much again, either way.", "Not every state passed its checks in the larger supercell: at a charge of +1, a filled level lies too near an empty one there to be sure that it holds its electrons. So that cell gives no settled energy at a charge of +1. Any figure for that charge is only rough, and takes its change from the nearest states that passed, as −0.41 eV at +1.", "At so high a charge as −3, a cell of twice the volume isn't known to be more accurate than the first, so what rests on its change there is less sure.", "It isn't known whether the defect can turn positive.", "At a charge of 0, with one unpaired electron and 77% of the atoms' spin on four Mo, it has 6 S at 2.59 to 2.66 Å, where Mo had 6 S at 2.40 Å. At a charge of −1, it has 6 S at 2.61 to 2.66 Å and 2 Mo at 3.17 Å, where Mo had 6 S at 2.40 Å and 2 Mo at 3.17 Å. At a charge of −2, with one unpaired electron and 66% of the atoms' spin on four Mo and four S, it has 6 S at 2.64 to 2.67 Å and 1 Mo at 3.21 Å, where Mo had 6 S at 2.40 Å and 1 Mo at 3.17 Å.", "The following capture's numbers are only for information, and aren't settled, since the energy of one of its two charges isn't. At a charge of 0 the defect can capture an electron from the conduction-band bottom, which frees 1.12 eV. The atoms then move, by 0.7 amu^½ Å in mass-weighted distance, and give 0.02 eV to phonons, so the emission peaks at 1.10 eV. They relax too little within the cell for the phonons' energy to be told from noise, but by a classical estimate the band is 0.08 eV wide at half its height at 300 K. As it came, that energy is 35 meV, for a Huang–Rhys factor of 0.6, which is only for information. The two states' parabolas cross 13.7 eV up, which is the classical barrier to capture without light. Any error in HSE06's gap passes into these energies. With so little relaxation the barrier can't be told from noise either. In our tests in GaN, this method's emission peaks were 0.15 to 0.9 eV too low.", "The spin isn't settled, since in the first supercell, with two unpaired electrons the charge of −1 lies only about 0.14 eV higher than with none. Spin–orbit coupling is left out, and could move a level in the 6p shell of Bi by half an eV or more, though hardly one in its 6s shell. That near the conduction-band bottom, and at so high a charge, (−1/−2) may not lie in the gap at all, given the error of the correction for the cell's size.", "This method gives each carrier all of its band edge's move from r²SCAN to HSE06, or none of it, though a carrier may really take a part. Carriers that several atoms near the defect share, or that spread widely only in the larger supercell, are given none, which may leave the calculated state too low at a charge of +1 and 0. So the energy at a charge of +1 or 0 turns on that, and isn't settled. That leaves the list of stable charges and the level (0/−1) unsettled.", "These numbers aren't settled, and are only for information. The charges that came out stable are 0, −1 and −2. With the Fermi level at the valence-band top, the formation energy came out at 4.60 eV at a charge of +1 and 4.59 eV at 0. Counted from the valence-band top, the runs put the level (0/−1) at 0.35 eV.", "Each charge's spin was chosen at a k-point that splits degenerate levels, and in PBEsol unless another came close there, so a higher one may be the true one. At a charge of −1 the larger supercell changed the energy by far more than is usual, so the two cells may have relaxed to different structures, and the energies and levels there are less sure. Only the nearest neighbours are listed, so longer bonds may be left out.", "The remaining notes are on the crystal's structure and ground state.", "At its size, the gap in r²SCAN+rVV10 is typically 20 to 40% too narrow, by our tests, and can be under half the real one."]}, "run_times": {"this_property": ["Our DFT code, r²SCAN single point, 2 runs (6 atoms): 4 s (98 k-points) and 9 s (432 k-points) on 4 vCPUs (Intel Xeon).", "Our DFT code, r²SCAN single point with band energies, 4 runs (6 atoms): from 7 s (98 k-points, bands at 8 k-points) to 11 s (98 k-points, bands at 79 k-points) on 4 vCPUs (Intel Xeon), summing to 34 s.", "Our DFT code, HSE06 single point with band energies (6 atoms, 243 k-points, bands at 4 k-points): 47 s on 16 vCPUs (Intel Xeon).", "Our DFT code, r²SCAN DFPT Γ-point phonons, permittivity and Born charges with their ground state (6 atoms, 243 k-points, further k-points of its own for the field's response): 12 s on 16 vCPUs (Intel Xeon).", "pydefect, finite-size charge corrections, 29 runs: 2 to 3 s each on 4 vCPUs (AMD EPYC), summing to 73 s.", "Its runs, timed or not, include those on the perfect crystal, and any on an element, but not those behind its hull of competing phases."]}}